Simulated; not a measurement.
{"material": "amorphous GeO₂", "defect": "F in place of O", "method": "These results are calculated by density functional theory, in the hybrid HSE06 unless a key names another functional. The film is modelled by 6 periodic cells, with no surface, which were chosen from 11 for a low energy and a wide gap. First the learned potential PET-MAD-S 1.6 quenched them from the melt at about 60 K/ps, with springs to keep hot anions from pairing. r²SCAN then aged each by keeping whichever of over 100 local disturbances lowered it, and r²SCAN+rVV10 relaxed it to zero stress. Plain r²SCAN then relaxed its atoms once more. Each site is a random O atom of a cell. The film only relaxes about the defect, and isn't melted or annealed with it, so an impurity that was there during growth may be bonded otherwise. Our plane-wave PAW DFT code relaxed each charge at fixed volume and spin, first in r²SCAN (500 eV) from distorted starts and from the neighbouring charges' structures, and then in HSE06 (450 eV) from the best of those, at the k-point (¼, ¼, ¼), with Γ too for the band edges. Spin–orbit coupling and zero-point motion are left out. Charged cells have Kumagai and Oba's correction, and vertical levels that of Gake et al., both in our own code, with the film's dielectric constants from perturbation theory in r²SCAN, at Γ in one to three of its cells.", "known_error": "In our tests, mostly on vacancies, H and main-group guests in oxides and nitrides, a site's thermodynamic level in HSE06 moved by 0.05 eV in VASP at the same structures (root mean square), by 0.2 in a cell four times as large, and by 0.2 with 60% more starts, which moved a mean of six sites by 0.1. Most hardly moved, and a few by 1 eV or more. Those starts moved HSE06's vertical levels by 0.4 eV, and formation energies in both HSE06 and r²SCAN by 0.2, apart from two sites in Si₃N₄. Where we compared them, HSE06's gaps of such cells lay from about 1.5 eV under measured ones (SiO₂ and AlN) to about 1 over (Nb₂O₅), so whether a level near an edge is in a real film's gap isn't settled.", "check_against_measurements": "In HSE06, eleven vertical levels in amorphous oxides were 0.9 eV from measured absorption, photoemission and detrapping energies (root mean square), which misses our bar of 0.6, though an absorption also has the attraction that these leave out. The error in a change was 1.2 eV, against 2.1 for predicting none. HSE06's thermodynamic levels in two silicate glasses failed against redox potentials in melts: under 80% of pairs were in order, and changes were worse than predicting none. A melt compensates each charge and these cells don't, and the errors follow the defect's charge, by about 1 eV for each unit.", "definitions": "A level is the Fermi level at which two relaxed charges are equal in energy, whatever barrier lies between them. A vertical level keeps the atoms of its first charge, and has no attraction between electron and hole. Each method's edges are its own highest filled and lowest empty levels of the same cell with nothing added. They can be tail states, and they and the film's own traps can lie on the miscoordinated atoms that a fast quench leaves. U is the level at which a charge gains an electron less that at which it loses one. It is given only at sites where every carrier is on or beside the defect, so its mean needn't be the difference of the mean levels. A carrier counts as spread if under about half of it lies in a sphere of 15 atoms' volume. So small a cell can't hold a shallow, hydrogen-like state. A state with no unpaired electron is spin-restricted. Each method has its own state of each charge, which is the lowest that it found, except that one with a spread carrier has to be 0.7 eV lower to count, and one with a carrier trapped elsewhere 0.5 eV. Charges that weren't tried can be lower, as the film itself can trap further carriers. A bond is any contact within 0.45 Å of the covalent radii's sum that no third atom bridges at over 80°. Formation energies have the Fermi level at the method's own valence edge, and exchange atoms with F₂ molecules and O₂ molecules. They leave out what the glass itself gained, where undoing the defect shows a gain. An atom's spin or share is that in its Voronoi cell.", "charges_tried": ["+1", "0", "−1"], "site": "1 of 6", "place_angstrom": [3.12, 3.36, 11.92], "bonds_of_the_O_that_was_there_in_r2scan": "Ge at 1.75, Ge at 1.75 Å", "the_host_cells_atoms_by_number_of_bonds_in_r2scan": {"Ge": {"4": 36}, "O": {"2": 72}}, "structure_before_relaxing_made_from_the_r2scan_host": {"lattice_angstrom": [[11.444, -0.068, -0.373], [-0.068, 12.42, 0.459], [-0.373, 0.459, 12.699]], "positions_angstrom": {"Ge1": [3.76, 1.46, 8.54], "Ge2": [0.64, 10.19, 10.14], "Ge3": [9.76, 11.11, 5.65], "Ge4": [7.08, 12.01, 9.67], "Ge5": [5.91, 4.74, 8.58], "Ge6": [6.96, 0.12, 1.42], "Ge7": [3.32, 8.8, 7.38], "Ge8": [0.88, 7.41, 3.14], "Ge9": [10.49, 8.45, 7.55], "Ge10": [5.76, 1.45, 11.22], "Ge11": [6.03, 5.96, 5.7], "Ge12": [4.54, 4.21, 11.34], "Ge13": [0.27, 11.69, 3.42], "Ge14": [8.16, 3.76, 5.12], "Ge15": [1.44, 3.83, 12.11], "Ge16": [4.86, 7.42, 12.42], "Ge17": [2.68, 9.98, 2.54], "Ge18": [5.54, 9.24, 9.69], "Ge19": [11.09, 4.19, 6.23], "Ge20": [-0.17, 1.21, 6.78], "Ge21": [9.24, 10.26, 10.93], "Ge22": [9.39, 7.96, 2.38], "Ge23": [6.57, 2.08, 7.36], "Ge24": [7.41, 10.18, 3.67], "Ge25": [11.04, 1.77, 0.88], "Ge26": [1.26, 6.89, 6.11], "Ge27": [7.54, 7.35, 8.1], "Ge28": [8.21, 2.91, 2.11], "Ge29": [0.89, 6.27, 0.23], "Ge30": [9.81, 11.58, 0.73], "Ge31": [2.2, 9.34, 12.5], "Ge32": [4.9, 8.51, 4.62], "Ge33": [7.41, 5.89, 1.35], "Ge34": [0.74, 2.91, 9.08], "Ge35": [9.13, 7.42, 12.09], "Ge36": [1.94, 11.64, 7.79], "O37": [2.0, 11.35, 3.38], "O38": [0.73, 11.54, 9.04], "O39": [10.75, 7.72, 3.42], "O40": [8.85, 8.56, 10.79], "O41": [8.56, 11.0, 12.35], "O42": [9.99, 7.98, 0.74], "O43": [-0.13, 2.69, 5.87], "O44": [2.2, 10.05, 10.9], "O45": [10.34, 1.03, 12.32], "O46": [4.0, 8.82, 8.98], "O47": [7.2, 0.84, 10.44], "O48": [-0.19, 7.68, 6.62], "O49": [9.27, 7.39, 8.2], "O50": [4.82, 2.18, 7.36], "O51": [8.93, 3.19, 3.67], "O52": [0.53, 3.16, 10.78], "O53": [8.59, 9.48, 2.59], "O54": [8.43, 6.52, 2.62], "O55": [9.79, 12.65, 6.44], "O56": [5.65, 8.4, 11.22], "O57": [6.99, 0.42, 7.7], "O58": [0.75, 5.27, 5.72], "O59": [0.22, 4.37, 8.26], "O60": [11.0, 10.74, 1.7], "O61": [6.97, 1.68, 2.2], "O62": [11.59, 8.7, 8.89], "O63": [5.23, 5.09, 7.0], "O64": [6.9, 4.88, 4.66], "O65": [10.4, 6.26, 11.86], "O66": [4.81, 5.71, 12.12], "O67": [1.22, 12.79, 6.71], "O68": [9.61, 2.77, 1.06], "O69": [6.83, 8.86, 8.59], "O70": [6.88, 6.09, 9.13], "O71": [2.57, 7.23, 7.22], "O72": [4.83, 6.77, 4.71], "O73": [4.55, 9.16, 6.2], "O74": [8.69, -0.15, 1.33], "O75": [0.0, 0.98, 2.76], "O76": [1.9, 7.39, 4.55], "O77": [6.58, 8.83, 4.34], "O78": [4.05, 9.3, 3.34], "O79": [2.1, 10.03, 7.13], "O80": [0.99, 2.8, 0.84], "O81": [7.37, 2.39, 5.86], "O82": [7.71, 6.5, 12.42], "O83": [2.35, 2.47, 8.58], "O84": [0.73, 8.37, 12.38], "O85": [6.99, 3.35, 8.51], "O86": [9.37, 4.56, 6.12], "O87": [4.39, 1.25, 10.16], "O88": [9.79, 9.9, 6.9], "O89": [6.29, 11.24, 2.87], "O90": [8.56, 11.1, 9.56], "O91": [7.15, 7.08, 6.42], "O92": [11.1, 10.93, 4.53], "O93": [5.89, 3.14, 11.66], "O94": [1.48, 8.75, 2.23], "O95": [4.52, 4.48, 9.6], "O96": [3.01, 10.24, 0.84], "O97": [10.94, 10.61, 10.99], "O98": [3.29, 8.02, 12.79], "O99": [8.21, 11.12, 4.89], "O100": [0.92, 6.08, 1.99], "O101": [5.96, 0.07, 0.0], "O102": [3.44, 12.25, 8.41], "O103": [5.73, 10.94, 10.03], "O104": [7.15, 4.21, 1.62], "O105": [1.58, 5.57, 12.19], "O106": [-0.32, 1.65, 8.48], "O107": [6.05, 6.98, 1.27], "F108": [3.12, 3.36, 11.92]}}, "gap_in_hse06_ev": 5.41, "gap_in_r2scan_ev": 4.13, "levels": [{"charges": "+1/0", "above_valence_edge_in_hse06_ev": 3.76, "below_conduction_edge_in_hse06_ev": 1.65, "above_valence_edge_in_r2scan_ev": 2.8, "notes_on_hse06": ["Here the spin changes on the atoms beside the F, and hardly on the F itself."]}, {"charges": "0/−1", "above_valence_edge_in_hse06_ev": 3.7, "below_conduction_edge_in_hse06_ev": 1.7, "above_valence_edge_in_r2scan_ev": 2.83, "notes_on_hse06": ["Here the spin changes on the atoms beside the F, and hardly on the F itself."]}, {"charges": "+1/−1", "above_valence_edge_in_hse06_ev": 3.73, "below_conduction_edge_in_hse06_ev": 1.68, "above_valence_edge_in_r2scan_ev": 2.81}], "vertical_levels": [{"from_charge": "0", "to_charge": "+1", "above_valence_edge_in_hse06_ev": 1.13, "below_conduction_edge_in_hse06_ev": 4.28}, {"from_charge": "0", "to_charge": "−1", "above_valence_edge_in_hse06_ev": 5.33, "below_conduction_edge_in_hse06_ev": 0.08}, {"from_charge": "−1", "to_charge": "0", "above_valence_edge_in_hse06_ev": 1.59, "below_conduction_edge_in_hse06_ev": 3.82}], "u_by_charge_in_hse06_ev": {"0": -0.06}, "states_in_hse06": [{"charge": "+1", "unpaired_electrons": 0, "lowest_of_the_charges_tried_at_fermi_levels": "below 3.73 eV", "formation_energy_in_hse06_ev": -3.1, "formation_energy_in_r2scan_ev": -2.21, "correction_included_in_hse06_ev": 0.28, "bonds_of_the_added_F": "Ge at 1.91, Ge at 1.92 Å", "other_minima": [{"uncorrected_energy_over_this_in_hse06_ev": 0.26, "unpaired_electrons": 0}], "unpaired_electrons_tried_in_either_method": [0], "starts": {"HSE06": 2, "r²SCAN": 12}, "largest_force_ev_per_angstrom": 0.009, "relaxed_positions_of_atoms_that_moved_over_0.15_angstrom": {"Ge12": [4.72, 4.3, 11.3], "Ge15": [1.21, 3.91, 12.11], "O87": [4.29, 1.36, 10.21], "F108": [3.07, 3.51, 11.85]}}, {"charge": "0", "unpaired_electrons": 1, "carriers": "on or beside the defect", "formation_energy_in_hse06_ev": 0.66, "formation_energy_in_r2scan_ev": 0.59, "bonds_of_the_added_F": "Ge at 1.72 Å", "atoms_with_most_spin": [{"atom": "Ge12", "spin": 0.55, "from_the_added_atom_angstrom": 2.9, "bonds": "O at 1.75, O at 1.77, O at 1.79 Å"}, {"atom": "O93", "spin": 0.12, "from_the_added_atom_angstrom": 3.5, "bonds": "Ge at 1.75, Ge at 1.79 Å"}, {"atom": "O66", "spin": 0.11, "from_the_added_atom_angstrom": 4.3, "bonds": "Ge at 1.73, Ge at 1.75 Å"}], "unpaired_electrons_tried_in_either_method": [1], "starts": {"HSE06": 1, "r²SCAN": 18}, "largest_force_ev_per_angstrom": 0.038, "relaxed_positions_of_atoms_that_moved_over_0.15_angstrom": {"Ge12": [4.67, 4.34, 11.26], "Ge15": [1.19, 3.67, 12.27], "Ge16": [5.05, 7.53, 12.25], "Ge25": [10.7, 1.73, 0.9], "Ge28": [7.94, 2.89, 2.11], "Ge29": [1.02, 6.15, 0.28], "Ge31": [2.29, 9.25, 12.42], "O37": [1.94, 11.42, 3.22], "O39": [10.74, 7.51, 3.44], "O45": [10.16, 1.0, 12.31], "O48": [-0.1, 7.87, 6.56], "O56": [5.83, 8.7, 11.23], "O57": [7.23, 0.48, 7.67], "O61": [6.76, 1.61, 2.25], "O65": [10.53, 6.19, 11.91], "O66": [5.27, 5.93, 11.65], "O68": [9.22, 2.64, 0.97], "O75": [-0.18, 0.97, 2.73], "O80": [0.46, 2.98, 0.87], "O82": [7.85, 6.38, 12.49], "O84": [0.85, 8.26, 12.45], "O85": [7.14, 3.4, 8.36], "O94": [1.34, 8.81, 2.34], "O95": [4.66, 4.35, 9.49], "O96": [3.07, 10.07, 0.84], "O98": [3.4, 7.92, 12.49], "O100": [1.09, 6.05, 2.04], "O103": [5.72, 11.05, 9.79], "O104": [6.93, 4.23, 1.64], "O105": [1.67, 5.35, 12.3], "F108": [2.61, 2.76, 12.63]}}, {"charge": "−1", "unpaired_electrons": 0, "carriers": "on or beside the defect", "lowest_of_the_charges_tried_at_fermi_levels": "above 3.73 eV", "formation_energy_in_hse06_ev": 4.37, "formation_energy_in_r2scan_ev": 3.41, "correction_included_in_hse06_ev": 0.26, "bonds_of_the_added_F": "Ge at 1.75 Å", "shortest_new_or_shortened_unbridged_contacts_between_the_films_cations": ["Ge12–Ge15 at 2.71 Å"], "unpaired_electrons_tried_in_either_method": [0, 2], "starts": {"HSE06": 1, "r²SCAN": 16}, "largest_force_ev_per_angstrom": 0.025, "relaxed_positions_of_atoms_that_moved_over_0.15_angstrom": {"Ge10": [5.62, 1.53, 11.22], "Ge12": [4.16, 4.26, 11.23], "Ge13": [0.27, 11.84, 3.34], "Ge15": [1.72, 3.72, 12.26], "Ge16": [4.88, 7.4, 12.26], "Ge20": [-0.17, 1.13, 6.91], "Ge25": [10.95, 1.91, 0.78], "Ge26": [1.32, 6.75, 6.21], "Ge29": [0.96, 6.14, 0.36], "O39": [10.66, 7.58, 3.52], "O43": [-0.24, 2.61, 6.0], "O45": [10.23, 1.13, 12.26], "O48": [-0.18, 7.38, 6.79], "O52": [0.95, 2.98, 10.84], "O55": [9.83, 12.5, 6.64], "O56": [5.68, 8.6, 11.26], "O57": [7.15, 0.5, 7.74], "O58": [0.92, 5.09, 5.89], "O59": [0.18, 4.27, 8.39], "O66": [4.94, 5.84, 11.59], "O68": [9.43, 2.75, 1.01], "O75": [0.01, 1.12, 2.63], "O80": [0.65, 3.15, 0.66], "O83": [2.34, 2.39, 8.35], "O84": [0.74, 8.28, 12.56], "O88": [9.83, 9.71, 6.63], "O92": [11.09, 11.11, 4.46], "O93": [5.61, 3.2, 11.63], "O94": [1.29, 8.85, 2.47], "O95": [4.42, 4.32, 9.43], "O105": [1.77, 5.51, 12.39], "O106": [-0.27, 1.57, 8.61], "O107": [5.98, 6.88, 1.15], "F108": [2.63, 2.53, 13.15]}}]}